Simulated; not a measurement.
{"formula": "Hg4TeSe2S", "space_group": "I-42m", "property": "orbital make-up of the electronic states", "method": {"name": "r²SCAN+rVV10, with Löwdin's projections of the states", "program": "our DFT code", "known_error": "In our tests on 61 crystals, our DFT code and VASP agreed within 0.05 eV on a centre and 1 point on a share nine times in ten, but another choice of orbitals often changes a share by 10 to 60% of itself, and typically moves a centre by 0.1 eV, or by 0.3 for an early metal's d and 0.7 for a metal's p."}, "notes": ["Our DFT code projects the states on free atoms' orbitals, made orthogonal by Löwdin's method, and our own script averages over energy, so counts and shares are approximate.", "A shell's centre is the mean energy of the middle 80% of its filled states, over all its element's atoms, and its marks are the means around their 10% and 90% points. Its count includes its share of the bonds, so a formally empty shell has one too.", "Energies are from the Fermi level, and states are counted down to −17 eV. A shell may have gaps between its marks, so its centre is a mean and needn't be a level. Weight in a distant band can pull a mark far out, and the centre too.", "Densities of states are of both spins, and are converged to about 5%, except beside narrow peaks and in dips. Those at the Fermi level are averaged over about 0.1 eV, so beside a steep edge they take in its tail.", "The rest of the states lies in shells that aren't named, such as most elements' outer s, or in no orbital, as between the atoms. Most metals' empty p shells aren't projected on, so their neighbours' counts and shares take in part of that weight.", "These states are calculated without spin–orbit coupling, which would split Hg 5d, Se 4p and Te 5p."], "caution": "The crystal's structure or ground state is in some doubt; see the notes after the results.", "values": {"filled_shells": {"Hg 5d": {"electrons_per_atom": 10.0, "centre_eV": -6.78, "lower_mark_eV": -7.2, "upper_mark_eV": -5.5}, "Te 5s": {"electrons_per_atom": 1.9, "centre_eV": -11.2, "lower_mark_eV": -11.5, "upper_mark_eV": -6.6}, "Te 5p": {"electrons_per_atom": 4.8, "centre_eV": -2.27, "lower_mark_eV": -6.1, "upper_mark_eV": -0.7}, "Se 4p": {"electrons_per_atom": 5.0, "centre_eV": -2.66, "lower_mark_eV": -6.4, "upper_mark_eV": -0.9}, "S 3p": {"electrons_per_atom": 5.0, "centre_eV": -3.09, "lower_mark_eV": -7.0, "upper_mark_eV": -1.0}}, "states_at_the_fermi_level_per_eV_per_atom": 0.006, "mean_states_per_eV_per_atom_in_ranges_from_the_fermi_level": {"−1.5 to 0 eV": 0.55, "−0.3 to 0 eV": 0.12, "0 to 0.3 eV": 0.002, "0 to 1.5 eV": 0.048}, "shares_at_the_fermi_level_percent": {"Se 4p": 42, "Te 5p": 27, "S 3p": 18, "Hg 5d": 12, "the rest": 2}, "states_at_the_fermi_level_per_eV_per_atom_of_its_element": {"Hg 5d": 0.001, "Te 5s": 0.0, "Te 5p": 0.012, "Se 4p": 0.01, "S 3p": 0.008}}, "structure": {"cell": {"a": 6.181, "c": 12.323}, "sites": [["Hg", "8i", 0.2331, 0.2331, 0.374], ["Te", "2a", 0, 0, 0], ["Se", "4d", 0, 0.5, 0.25], ["S", "2b", 0, 0, 0.5]], "relaxed_in": "r²SCAN+rVV10", "starting_structure": "a calculated one from the Alexandria database"}, "ground_state": {"method": "r²SCAN+rVV10", "program": "our DFT code", "energy_above_hull_meV_per_atom": 30, "magnetic_order": "none"}, "notes_on_the_results": {"notes": ["Within 1.5 eV of the Fermi level the density of states, per eV and atom and averaged over about 0.1 eV, is highest (1.08) at −1.45 eV. It stays above half of that from −2.88 to −0.63 eV, which reaches beyond those 1.5 eV. Within 1.5 eV of the Fermi level it is lowest (0.002) at +0.15 eV.", "The remaining notes are on the crystal's structure and ground state.", "The ground state's bands, in r²SCAN+rVV10, touch or overlap only slightly, and that functional can close a real gap."]}, "run_times": {"this_property": ["Our DFT code, r²SCAN+rVV10 single point with density of states (8 atoms, 7×7×7 k-mesh, 12×12×12 k-mesh for the density of states): 34 s on 16 vCPUs (AMD EPYC)."]}}